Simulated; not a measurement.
{"formula": "ZnSiN2", "space_group": "Pna2_1", "property": "relaxed structure and ground state", "method": {"name": "rev-vdW-DF2", "program": "VASP 6.6.1", "in_general": "The crystal is relaxed with density functional theory in VASP, a plane-wave PAW code, using rev-vdW-DF2, a nonlocal van der Waals functional, with spin. DFT starts from a learned potential's guess (PET-MAD or PET-OMat) where that lies near the starting structure, and from the starting structure too where the guess goes far. A few collinear magnetic orders are tried wherever a moment survives, and the relaxation keeps the starting symmetry unless such an order lowers it. All this is at 0 K, for perfectly ordered crystals, without zero-point energy, spin–orbit coupling or a Hubbard U. VASP gives the energies, forces and stresses, and our own optimiser moves the atoms and the cell, with the stress corrected for the finite cutoff."}, "structure": {"cell": {"a": 5.26, "b": 6.274, "c": 5.052}, "sites": [["Zn", "4a", 0.0838, 0.1247, 0], ["Si", "4a", 0.0729, 0.6251, 0.0001], ["N", "4a", 0.056, 0.5993, 0.3462], ["N", "4a", 0.1072, 0.1513, 0.404]], "relaxed_in": "rev-vdW-DF2", "starting_structure": "a calculated one from the Materials Project", "before_relaxation": {"space_group": "Pna2_1", "cell": {"a": 5.239, "b": 6.252, "c": 5.025}, "sites": [["Zn", "4a", 0.0835, 0.1244, 0], ["Si", "4a", 0.0727, 0.6251, 0.0006], ["N", "4a", 0.0557, 0.5985, 0.3462], ["N", "4a", 0.108, 0.1522, 0.4054]]}}, "values": {"volume_Å3_per_atom": 10.42, "density_g_per_cm3": 4.84, "formation_energy_eV_per_atom": -0.897, "band_gap_eV": 3.34, "least_direct_gap_eV": 3.58, "magnetic_order": "none"}, "notes_on_the_results": {"notes": ["Relaxed ZnSiN₂: space group Pna2_1, 16 atoms in the primitive cell, 10.42 Å³ per atom, 4.84 g/cm³", "Neighbours: Zn has 4 N (1 at 2.04, 2 at 2.05 and 1 at 2.06 Å) [ZnN₄ tetrahedron, angles 105 to 117°]. Si has 4 N (1 at 1.75 and 3 at 1.76 Å) [SiN₄ tetrahedron]. N1 has 2 Si at 1.75 and 1.76 Å (122° apart) and 2 Zn at 2.04 and 2.05 Å. N2 has 2 Si at 1.76 Å (121° apart) and 2 Zn at 2.05 and 2.06 Å. The shortest Zn–Si distance is 3.01 Å, Si–Si 3.06 Å and Zn–Zn 3.06 Å.", "Formation energy: −0.897 eV per atom, from hcp Zn (space group P6_3/mmc), Si (space group Fd-3m) and N₂ molecules.", "Magnetism: no moments survive from a start with parallel spins.", "Band gap (rev-vdW-DF2): 3.34 eV, indirect, from the zone-boundary point k = (0, 0.5, 0.5) to Γ. The least direct gap is 3.58 eV, at Γ. Here k is in the reciprocal axes of the conventional cell."]}, "run_times": {"this_calculation": ["VASP, rev-vdW-DF2 single point, 2 runs (16 atoms): 35 s (36 k-points, spin-polarised, light settings) and 50 s (120 k-points) on 32 vCPUs (AMD EPYC).", "The learned potential PET-OMat, finite-difference Hessian to precondition DFT's relaxation (16 atoms): 10 s on 4 vCPUs (AMD EPYC).", "VASP, rev-vdW-DF2 relaxation (16 atoms, 36 k-points, 3 steps): 79 s on 32 vCPUs (AMD EPYC).", "VASP, rev-vdW-DF2 single point with band energies (16 atoms, 72 k-points, bands at 109 k-points): 83 s on 32 vCPUs (AMD EPYC).", "Together these used 2.2 vCPU-hours."]}}